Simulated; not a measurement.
{"film": "amorphous In–Ga oxide (In:Ga = 2:1)", "defect": "one added H", "method": "Plane-wave PAW DFT in VASP 6.6.1, with the potentials In_d, Ga_d_GW, Zn, O and H, at 450 eV, in a periodic amorphous cell of about 72 metal atoms, made self-consistent at the one k-point (¼, ¼, ¼). Each run begins with a rough one in PBEsol, which in a charged cell gives a BRMIX warning, as it starts from neutral atoms. Every run is a single point at a structure that r²SCAN relaxed in our DFT code, in a cell that a learned potential had quenched. A defect's structure is a minimum from a search about one site. It needn't be the lowest there, nor its charge the stable one. The cell has one defect for about 100 O, and a uniform background cancels any charge. Its O are matched to the perfect film's by the least movement, which also names any vacant site, and a distance from the defect is from the nearest of that site and its H. r²SCAN and LAK are meta-GGAs, and HSE06 is a screened hybrid. A shift is a core electron's binding energy, as XPS sees it, less its element's mean in the perfect cell. An initial-state shift has no hole, and is that of the depth of r²SCAN's 1s level, for the metals too. A shift with the hole comes from the cost in total energy of taking an electron from one atom's O 1s, In 3d, Ga 2p or Zn 2p shell and out of the cell, while the valence electrons relax, without spin, and the atoms and the other core electrons are held. That cost less the 1s level's depth is set against its mean over eight O, or two atoms of that metal, drawn at random from the perfect cell, and the difference is added to the initial-state shift. A defect's cell is aligned with the perfect one on the levels of the half of the atoms that lie furthest from the defect. The atoms described are any hydroxyl's O, the nearest metal to any H on metal and, where electrons are trapped, the nearby metal or pair of metals whose spheres gain most s electrons in r²SCAN. Beside an H, those must also match the metals that hold the electrons in our DFT code. If that leaves no O or no metal, the most changed one is added, which is that within 4 Å whose 1s level the defect moves most, up or down. In, Ga and Zn count as bonded to O within 2.65, 2.35 and 2.5 Å, and to H within 2.45, 2.2 and 2.25, and H to O within 1.3.", "film's_making": "The film is modelled by 8 cubic, periodic and stoichiometric cells of 180 atoms, with no surface and no hydrogen of their own. A learned potential cooled each from a melt, at 10 K/ps from 1,900 to 700 K, at no pressure. r²SCAN relaxed the cells to zero pressure, though a cube keeps a shear stress of about 1 GPa, and aged them: it put a vacancy (neutral, and +2) or a proton at each O, or a hydride beside each metal atom, relaxed, undid that and relaxed again, and kept any form that was over 0.04 eV lower with no O–O or metal–metal bond. A wider search can still find lower ones. A sputtered or ALD film isn't made so, and its structure may differ.", "known_errors": "An initial-state shift can have the wrong sign beside a defect: in our first 450 or so defects, r²SCAN's hole added 0.4 to 1.0 eV at a hydroxyl, and took 0.3 to 1.0 eV from a metal with trapped electrons, 0.2 ± 0.1 from a hydride's metal and 0.1 ± 0.2 from an O beside a vacancy. Beside a charged defect that was alone, with no free carriers, the shifts would be roughly 0.2 eV higher for each positive charge and lower for each negative one, which can be 100% of them, and that isn't added. The few drawn atoms leave the zero of the shifts with a hole unsure by about 0.04 eV, or 8% of a shift of 0.5 eV. In five defects' cells, a cutoff of 600 eV or four k-points moved r²SCAN's shifts by at most 0.01 eV, or 2% of their mean size. Between gases, such shifts were within about 5% of those of PySCF with all electrons, though each metal had only two or three gases. No larger cell was tried, and no second code has repeated a film.", "lab_check": "Against hydroxyls' measured O 1s shifts in eight crystalline hydroxides and oxyhydroxides, r²SCAN's were 14% (0.16 eV) off on average, mostly too small, which passes our bar of 25%. LAK's and HSE06's were 12% off. In amorphous InGaZnO₄, ZnGa₂O₄ and ZnAl₂O₄, seven separations of O 1s from a metal's line, less the same in that metal's own oxide, were 92% (0.23 eV) off in r²SCAN, which misses that bar, though the sources themselves scatter by 0.1 to 0.3 eV. The shifts of metal–metal bonds in GaSe and InSe had the right sign and were 33% too small, but are too few for a test. No shift at a vacancy or a hydride was checked.", "series": "XPS shifts: added H atoms in amorphous In–Ga oxide (In:Ga = 2:1)", "cell": {"name": "cell 5, site 131", "atoms_with_no_defect": "In48 Ga24 O108", "side_Å": 13.2, "film's_density_g/cm³": 6.44}, "charge": "−1", "hydrogen_is": "H on metal", "atoms_within_4_Å_of_the_defect_or_described_below,_by_their_numbers_in_this_cell,_xyz_in_Å": "H 180: 0.00 0.00 0.00; In 43: -0.40 -1.37 1.04; Ga 68: -0.66 1.74 -1.62; O 109: -1.00 0.07 -2.28; O 129: -1.04 2.44 0.09; O 162: 1.36 -0.36 2.41; Ga 62: 2.46 0.61 1.28; O 93: 0.92 -2.68 -0.23; O 138: 1.71 2.21 0.84; O 131: -1.63 -0.24 2.41; Ga 59: -2.10 1.42 1.48; O 126: 2.96 -0.34 -0.35; Ga 69: 2.15 -1.77 -1.21; O 75: -1.91 -2.45 -0.22; O 88: -3.07 0.62 0.08; In 42: -2.72 -0.86 -1.38; O 170: 0.89 2.10 -2.62; In 9: 2.64 1.05 -2.27; O 103: 2.07 -0.93 -2.85; O 125: -0.91 2.23 2.81; In 5: -0.58 -3.34 -1.65; O 89: -0.30 -2.96 2.33; In 19: -0.16 0.42 3.90; In 28: 0.22 3.64 1.61", "about_this_form": ["This form came from a search for H on metal, which usually isn't the lowest at this charge: in r²SCAN a hydroxyl beside a metal–metal bond is often lower.", "The film doesn't go back once this defect is undone, so its changes include a lasting rearrangement."], "atoms": [{"line": "O 1s of atom 88", "is": "the most changed O within 4 Å", "neighbours_(and_how_many_O_each_metal_has)": "Ga at 1.88 Å (5 O), In at 2.11 Å (6 O), In at 2.11 Å (6 O)", "from_the_defect_Å": 3.14, "in_the_perfect_film": "Ga at 1.88 Å (5 O), Ga at 2.10 Å (5 O), In at 2.16 Å (6 O), In at 2.27 Å (6 O)", "moved_from_there_Å": 1.94, "initial-state_shift_in_r²SCAN_eV": -0.46, "of_which_the_change_from_the_perfect_film_eV": -0.55, "shift_with_the_hole_eV": {"r²SCAN": -0.44, "LAK": -0.44, "HSE06": -0.45}}, {"line": "In 3d of atom 43", "is": "the nearest metal to an H on metal", "neighbours": "O at 2.04, 2.15, 2.25, 2.25 and 2.44 Å; H at 1.77 Å; nearest metal Ga at 3.29 Å", "from_the_defect_Å": 1.77, "in_the_perfect_film": "O at 2.04, 2.16, 2.16, 2.17, 2.25 and 2.25 Å; nearest metal Ga at 3.08 Å", "moved_from_there_Å": 0.14, "initial-state_shift_in_r²SCAN_eV": -0.03, "of_which_the_change_from_the_perfect_film_eV": 0.26, "shift_with_the_hole_eV": {"r²SCAN": -0.17, "LAK": -0.18, "HSE06": -0.2}}], "other_atoms_within_4_Å": {"columns": "the atom (and its neighbours), its distance from the defect in Å, its initial-state shift in r²SCAN, and the change in that from the perfect film, in eV", "rows": ["Ga 68 (4 O, was 5 O) 2.47 0.19 0.14", "O 109 (InGa2) 2.49 -0.14 0.51", "O 129 (In2Ga2) 2.65 0.36 0.48", "O 162 (In3Ga) 2.79 0.44 0.17", "Ga 62 (4 O) 2.83 0.25 -0.01", "O 93 (In3Ga, was In2Ga) 2.85 0.72 0.16", "O 138 (InGa2) 2.92 0.11 -0.15", "O 131 (In3Ga) 2.92 0.40 0.33", "Ga 59 (5 O) 2.93 0.27 0.19", "O 126 (In2Ga2) 3.00 0.91 0.04", "Ga 69 (4 O) 3.04 0.55 0.16", "O 75 (In4) 3.11 0.09 0.20", "In 42 (6 O) 3.17 -0.66 -0.44", "O 170 (InGa2) 3.47 0.52 0.24", "In 9 (5 O) 3.63 0.53 0.15", "O 103 (In2Ga) 3.64 0.27 0.09", "O 125 (In3Ga) 3.70 0.22 -0.10", "In 5 (5 O) 3.76 -0.05 0.33", "O 89 (In2Ga) 3.77 -0.35 0.09", "In 19 (6 O) 3.92 0.20 0.14", "In 28 (7 O, was 6 O) 3.98 0.22 0.33"]}, "initial-state_shifts_in_r²SCAN_of_the_cell's_108_O": {"mean_change_from_the_perfect_film_of_the_13_within_4_Å_eV": 0.12, "greatest_eV": {"here": 0.95, "at_the_same_sites_in_the_perfect_film": 0.93}, "number_over_+0.8_eV": {"here": 2, "at_the_same_sites_in_the_perfect_film": 5}}, "rough_addition_to_the_shifts_beside_the_defect_if_it_were_alone,_with_no_background_or_free_carriers,_as_a_point_charge_in_the_film's_calculated_static_permittivity_eV": -0.17, "mean_seconds_for_one_hole_on_16_vCPUs,_with_the_last_two_starting_from_r²SCAN's_orbitals": {"the start in PBEsol": 277, "r²SCAN": 480, "LAK": 612, "HSE06": 2750}, "run_times": ["r²SCAN ground state, with core levels and field gradients, in VASP, 2 runs (180 to 181 atoms): 672 to 885 s each on 16 vCPUs (AMD EPYC).", "single points with a core hole in r²SCAN, then LAK, then HSE06, in VASP, 2 runs (181 atoms): 3,507 to 4,734 s each on 16 vCPUs (AMD EPYC).", "LAK ground state, with core levels and field gradients, in VASP (181 atoms): 930 s on 16 vCPUs (AMD EPYC).", "HSE06 ground state, with core levels and field gradients, in VASP (181 atoms): 3,819 s on 16 vCPUs (Intel Xeon)."]}